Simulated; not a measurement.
{"formula": "Sr2Rh3IrGa4", "space_group": "P-4m2", "property": "Bader charges", "method": {"name": "r²SCAN, with Bader's analysis of the density", "program": "our DFT code", "known_error": "In our tests on over 100 crystals, our DFT code's and VASP's mean charges of an element differed by 0.01 e in the median, and by about 0.3 e at most, in perchlorates, where our DFT code's match a calculation with all the electrons."}, "notes": ["Sites are numbered by element in the order of the structure's list, and are given only where an element's atoms differ by 0.05 e or more.", "A Bader charge is not an oxidation state: in a salt it's usually smaller, and in an alloy it also counts how the atoms share the space.", "Our own script averages the atoms' charges, and gives any maximum of the density on a bond between two like atoms of a non-metal or metalloid to those atoms.", "Electrons between the atoms, as in an electride, count as an atom's unless the density has a maximum there.", "The values leave out spin–orbit coupling."], "structure": {"cell": {"a": 4.36, "c": 10.003}, "sites": [["Sr", "2g", 0, 0.5, 0.2391], ["Rh", "1a", 0, 0, 0], ["Rh", "2g", 0, 0.5, 0.621], ["Ir", "1b", 0.5, 0.5, 0], ["Ga", "1c", 0.5, 0.5, 0.5], ["Ga", "1d", 0, 0, 0.5], ["Ga", "2g", 0, 0.5, 0.8779]], "relaxed_in": "r²SCAN", "starting_structure": "a calculated one from the Alexandria database"}, "values": {"mean_charges_e": {"Sr": 1.4, "Rh": -0.96, "Ir": -1.12, "Ga": 0.3}, "charges_of_unlike_sites_e": {"Rh1": -0.7, "Rh2": -1.09}, "mean_basin_volumes_Å3": {"Sr": 17.6, "Rh": 22.9, "Ir": 23.7, "Ga": 15.6}}, "ground_state": {"method": "r²SCAN", "program": "our DFT code", "energy_above_hull_meV_per_atom": 45, "magnetic_order": "none"}, "run_times": {"this_property": ["Our DFT code, r²SCAN single point with Bader charges (10 atoms, 486 k-points): 37 s on 4 vCPUs (AMD EPYC)."]}}